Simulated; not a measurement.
{"formula": "Na3La3SnS8", "space_group": "R-3m", "property": "refractive index and optical absorption", "method": {"name": "r²SCAN+rVV10 by independent particles, moved to HSE06's gap, without excitons, local fields, phonons or spin–orbit coupling", "program": "dft", "known_error": "In our tests on 54 crystals with direct gaps over 1.2 eV, it missed the refractive index measured below the gap by 3% on average, while Abbe numbers were about a quarter too high, and absorption near the edge was often only half the measured."}, "notes": ["r²SCAN+rVV10 misplaces the f levels of La, so the transitions from or to them are unreliable.", "The onsets share the error of HSE06's gap. In our tests on 150 semiconductors to which it gave 1 to 4 eV, HSE06 missed the measured gap by 0.3 eV on average, and was up to about 1 eV too narrow in ionic ones.", "The remaining notes are on the crystal's structure and ground state.", "The gap in r²SCAN+rVV10 is typically 20 to 30% too narrow, by our tests."], "caution": "Some of these results are doubtful; see the notes after them.", "structure": {"cell": {"a": 8.254, "c": 19.661}, "sites": [["Na", "9d", 0.5, 0, 0.5], ["La", "9e", 0.5, 0, 0], ["Sn", "3a", 0, 0, 0], ["S", "6c", 0, 0, 0.2539], ["S", "18h", 0.1504, 0.8496, 0.0755]], "relaxed_in": "r²SCAN+rVV10", "starting_structure": "a calculated one from the Alexandria database"}, "values": {"refractive_index_at_long_wavelengths": 2.28, "electronic_permittivity": 5.18, "refractive_index_at_589_nm": 2.44, "refractive_index_at_589_nm_by_polarisation": {"across c": 2.52, "along c": 2.3}, "birefringence_at_long_wavelengths": 0.157, "birefringence_at_589_nm": 0.219, "abbe_number": null, "onset_of_direct_absorption_at_1_per_μm_eV": 1.91, "onset_above_band_gap_eV": 0.12, "onset_of_direct_absorption_at_10_per_μm_eV": 3.98, "direct_absorption_at_589_nm_per_μm": 1.8, "efficiency_of_an_ideal_solar_cell_0.5_μm_thick_by_direct_absorption_percent": 21.4}, "ground_state": {"method": "r²SCAN+rVV10", "program": "dft", "energy_above_hull_meV_per_atom": 71, "magnetic_order": "none"}, "notes_on_the_results": {"notes": ["Every transition is moved up by 0.57 eV, which makes the least direct gap 1.84 eV, as in HSE06. The band gap in HSE06 is 1.79 eV, and without phonons nothing is absorbed between the two.", "The transition across r²SCAN+rVV10's least direct gap, at Γ, is weak: its Kane energy 2|p|²/m is 0.49 eV, as a mean over polarisations (0.74 across c and 0.00 along c). That is summed over the 2 transitions within about 0.03 eV of the lowest. The first transition at that point whose mean Kane energy is 1 eV or more lies 1.91 eV higher.", "Up to 9 eV, the mean ε₂, smoothed by 0.1 eV, has peaks of 1.2 at 3.4 eV, 5.9 at 5.3 eV and 9.0 at 7.4 eV.", "Light of 589 nm lies above the direct gap, so the index there is the real part of a complex one, which we haven't tested and which can change fast with the wavelength. The mean index rises by 0.0197 from 656 to 486 nm, for an Abbe number of 73.2, which doesn't count, since the crystal absorbs at or near those wavelengths.", "Sunlight (AM1.5G) offers 20.0 mA/cm² above the band gap of 1.79 eV, of which a film 500 nm thick on a mirror, with no reflection at its front, absorbs 15.7. With only the radiative loss of a perfect absorber with that gap, a film's efficiency would be 21.4%.", "Spin–orbit coupling, which is left out, narrows the least direct gap by 0.06 eV, and may move the onsets by as much."]}, "run_times": {"this_property": ["HSE06 single point with band energies (15 atoms, 50 k-points, bands at 2 k-points): 2.0 min on 16 vCPUs (Intel Xeon).", "r²SCAN+rVV10 single point with independent-particle optics (15 atoms, 50 k-points, 167 bands, k·p interpolation between the k-points): 76 s on 4 vCPUs (Intel Xeon).", "r²SCAN+rVV10 single point with independent-particle optics (15 atoms, 50 k-points, 1 k-point for the optics, 59 empty bands): 43 s on 4 vCPUs (Intel Xeon).", "Together these used 40 vCPU-minutes."]}}